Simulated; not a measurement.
{"formula": "InGaSe3", "space_group": "Cc", "property": "relaxed structure and formation energy", "method": {"name": "r²SCAN+rVV10", "program": "dft"}, "notes": ["A learned potential took the relaxation's first steps, and DFT finished it. No distortion of lower symmetry was looked for, except any that an order of spins or orbitals brings, so the crystal may be unstable against one.", "The hull is built from a list of measured and predicted phases of these elements, in the same method. Most of those were relaxed by a learned potential and then loosely by DFT, which in a few left the potential's cell as it was.", "A label such as Se1 counts that element's sites, in the structure's order.", "The formation energy is relative to fcc In, α-Ga and trigonal Se.", "The gap in r²SCAN+rVV10 is typically 20 to 30% too narrow, by our tests."], "structure": {"cell": {"a": 6.913, "b": 11.931, "c": 6.947, "beta": 110.93}, "sites": [["In", "4a", 0, 0.0896, 0], ["Ga", "4a", 0.0278, 0.253, 0.4988], ["Se", "4a", 0.1101, 0.4147, 0.3536], ["Se", "4a", 0.1479, 0.269, 0.8776], ["Se", "4a", 0.1769, 0.0862, 0.4027]], "relaxed_in": "r²SCAN+rVV10", "before_relaxation": {"source": "a calculated one from the Open Quantum Materials Database", "space_group": "Cc", "cell": {"a": 7.014, "b": 12.215, "c": 7.042, "beta": 110.83}, "sites": [["In", "4a", 0, 0.087, 0], ["Ga", "4a", 0.029, 0.2535, 0.5004], ["Se", "4a", 0.1106, 0.4146, 0.3567], ["Se", "4a", 0.1484, 0.266, 0.8802], ["Se", "4a", 0.1769, 0.0872, 0.4034]]}}, "values": {"formation_energy_eV_per_atom": -0.677, "energy_above_hull_meV_per_atom": 17, "cohesive_energy_eV_per_atom": 3.43, "band_gap_eV": 1.28, "gap_is_direct": true, "least_direct_gap_eV": 1.28, "density_g_per_cm3": 5.23, "volume_Å3_per_atom": 26.76, "magnetic_order": "none", "dimensions_of_bonding": 3, "is_polar": true, "nearest_neighbours_Å": {"Ga–Se": 2.34, "In–Se": 2.52}, "neighbours": {"In": "4 Se at 2.52 to 2.64 Å [InSe₄ tetrahedron, angles 100 to 117°]", "Ga": "4 Se (1 at 2.34, 1 at 2.44 and 2 at 2.47 Å) [GaSe₄ tetrahedron]", "Se1": "1 Ga at 2.34 Å and 1 In at 2.52 Å (Ga–Se–In 101°)", "Se2": "2 Ga at 2.47 Å and 1 In at 2.64 Å", "Se3": "1 Ga at 2.44 Å and 2 In at 2.62 and 2.63 Å"}, "shortest_distances_of_other_pairs_Å": {"In–Ga": 3.76, "Ga–Ga": 3.93}, "lowest_mixture_of_other_formulas": [{"formula": "Ga2Se3", "space_group": "Cc", "share_of_atoms": 0.5, "formation_energy_eV_per_atom": -0.694, "structure_is_from": "the Materials Project"}, {"formula": "In2Se3", "space_group": "I4_1/amd", "share_of_atoms": 0.5, "formation_energy_eV_per_atom": -0.674, "structure_is_by_analogy": true}], "energy_above_that_mixture_meV_per_atom": 7}, "notes_on_the_results": {"notes": ["Through its 4 Se, In shares corners with 2 In (In–Se–In 102°) and 5 Ga. Through its 4 Se, Ga shares corners with 5 In and 2 Ga (Ga–Se–Ga 106°).", "The crystal lies 17 meV per atom above another structure of this formula, one from the Materials Project in space group P6_1. That structure has a formation energy of −0.694 eV per atom and 26.6 Å³ per atom, and is listed with 30 atoms in its primitive cell. On its own mesh of k-points, that structure's gap is 1.9 eV in r²SCAN+rVV10.", "No moments survive from a start with parallel spins.", "The band gap is direct, at Γ."], "on_the_method": {"known_error": "On compounds with a large volume per atom in our tests, it missed measured formation enthalpies by 0.06 eV per atom and volumes by 1.7% on average. Its competing phases and elements may have used any of our builds. Put on one zero, their energies agreed within 0.13 meV per atom in nine of ten, but about one magnetic run in fifty ended in another state."}}, "run_times": {"relaxation_and_ground_state": ["The learned potential PET-MAD, first guess at the structure, which DFT may not use (10 atoms): 17 s on 4 vCPUs (AMD EPYC).", "r²SCAN+rVV10 single point (10 atoms, 32 k-points, spin-polarised): 19 s on 4 vCPUs (AMD EPYC).", "r²SCAN+rVV10 single point (10 atoms, 160 k-points): 14 s on 16 vCPUs (AMD EPYC).", "r²SCAN+rVV10 relaxation (10 atoms, 32 k-points, 6 steps): 12 s on 16 vCPUs (AMD EPYC).", "r²SCAN+rVV10 single point with band energies (10 atoms, 32 k-points, bands at 68 k-points): 10 s on 16 vCPUs (AMD EPYC).", "r²SCAN+rVV10 single point with band energies (10 atoms, 32 k-points, bands at 5 k-points): 13 s on 4 vCPUs (AMD EPYC).", "Together these used 13 vCPU-minutes."]}}